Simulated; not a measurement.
{"formula": "K2SiO2(NH2)2", "space_group": "P2_1/c", "property": "phonon spectrum", "method": {"name": "harmonic phonons by finite displacements in r²SCAN", "program": "The DFT code for the forces and phonopy 4.13 for the interpolation, with our own scripts for the force constants and sums", "known_error": "In our tests of r²SCAN on insulators without moments, the highest optical frequency at Γ, without any longitudinal shift, was typically 1.3% from the measured one (91 crystals) and the entropy at 298 K 1.2% (62), with nine in ten within about 6 and 4%, but one soft polar mode was 30% too low."}, "notes": ["The force constants are from frozen waves at 8 distinct wavevectors, on a superlattice that is at least 13 Å across.", "The LO–TO splitting is from Born charges and ε∞ found by perturbation theory with r²SCAN.", "The sums over the modes are given whether or not the crystal survives to each temperature, and leave out anharmonicity and thermal expansion.", "An instability between the calculated wavevectors could be missed, as could a weak one to a uniform strain.", "The Debye temperature is that of a Debye spectrum with the same mean frequency, and can lie far from the usual one, which rests on the sound waves.", "The dispersion's lines are in the reciprocal axes of the conventional cell, and run from Γ up to the wave that doubles the primitive cell. A point with * is interpolated, which is least sure for the lowest branches, and can make a real mode imaginary. At ζ = 0 the longitudinal modes have their shift for that direction. Only the lowest and the highest modes are listed, and … stands for the rest.", "Wavevectors q are in the reciprocal axes of the conventional cell.", "The remaining notes are on the crystal's structure and ground state.", "The gap in r²SCAN is typically 20 to 30% too narrow, by our tests."], "structure": {"cell": {"a": 6.621, "b": 9.942, "c": 7.582, "beta": 90.99}, "sites": [["K", "4e", 0.1523, 0.0647, 0.3403], ["K", "4e", 0.163, 0.6941, 0.5241], ["Si", "4e", 0.2885, 0.0768, 0.7543], ["O", "4e", 0.1016, 0.1661, 0.6816], ["O", "4e", 0.2803, 0.5792, 0.2001], ["N", "4e", 0.2857, 0.0951, 0.9863], ["N", "4e", 0.4734, 0.6384, 0.813], ["H", "4e", 0.246, 0.1878, 0.0327], ["H", "4e", 0.4124, 0.0687, 0.0552], ["H", "4e", 0.4449, 0.6219, 0.9432], ["H", "4e", 0.4483, 0.7378, 0.7872]], "relaxed_in": "r²SCAN", "starting_structure": "a calculated one from the Materials Project"}, "values": {"has_imaginary_modes": false, "highest_frequency_cm-1": 3518, "optical_frequencies_at_gamma_cm-1": [70, 70, 76, 80, 80, 97, 98, 98, 100, 104, 111, 111, 112, 114, 116, 117, 118, 120, 129, 131, 132, 136, 137, 138, 142, 143, 143, 144, 147, 153, 155, 160, 165, 168, 168, 171, 173, 174, 178, 182, 184, 188, 190, 194, 201, 283, 289, 296, 312, 332, 336, 338, 342, 408, 411, 420, 429, 430, 433, 438, 441, 443, 444, 449, 455, 461, 470, 530, 543, 629, 631, 637, 637, 707, 711, 711, 711, 739, 742, 746, 749, 750, 762, 764, 772, 795, 811, 814, 832, 899, 914, 918, 918, 920, 924, 940, 943, 973, 973, 976, 986, 1020, 1025, 1048, 1051, 1610, 1613, 1627, 1639, 1640, 1650, 1655, 1661, 3349, 3349, 3352, 3353, 3354, 3358, 3359, 3362, 3435, 3435, 3443, 3444, 3516, 3516, 3516, 3518], "frequencies_at_zone_boundary_cm-1": {"q = (1/2, 1/2, 0)": [42, 42, 74, 74, 77, 77, 81, 81, 90, 90, 95, 95, 103, 103, 109, 109, 117, 117, 119, 119, 125, 125, 128, 128, 135, 135, 138, 138, 144, 144, 150, 150, 156, 156, 165, 165, 170, 170, 176, 176, 184, 184, 184, 184, 193, 193, 201, 201, 290, 290, 304, 304, 336, 336, 344, 344, 409, 409, 426, 426, 436, 436, 440, 440, 446, 446, 449, 449, 471, 471, 528, 528, 629, 629, 637, 637, 709, 709, 715, 715, 742, 742, 750, 750, 762, 762, 770, 770, 809, 809, 824, 824, 908, 908, 920, 920, 924, 924, 949, 949, 975, 975, 984, 984, 1032, 1032, 1047, 1047, 1613, 1613, 1629, 1629, 1648, 1648, 1659, 1659, 3349, 3349, 3353, 3353, 3354, 3354, 3361, 3361, 3435, 3435, 3444, 3444, 3517, 3517, 3517, 3517], "q = (1/2, 0, 0)": [49, 54, 62, 70, 71, 75, 78, 83, 87, 93, 98, 102, 102, 107, 108, 111, 113, 117, 119, 119, 121, 125, 125, 127, 135, 138, 138, 140, 144, 146, 150, 152, 156, 164, 165, 166, 168, 170, 174, 176, 178, 183, 186, 191, 192, 193, 194, 204, 285, 292, 301, 309, 334, 339, 339, 346, 409, 413, 416, 431, 433, 438, 439, 442, 444, 445, 448, 455, 468, 477, 522, 532, 626, 631, 636, 637, 708, 710, 713, 716, 740, 745, 745, 747, 760, 768, 772, 776, 797, 815, 822, 832, 901, 916, 918, 919, 919, 942, 947, 948, 976, 976, 980, 986, 1023, 1029, 1045, 1050, 1610, 1613, 1628, 1639, 1640, 1648, 1656, 1662, 3349, 3349, 3352, 3354, 3354, 3358, 3359, 3360, 3435, 3435, 3443, 3444, 3516, 3516, 3517, 3518], "q = (0, 1/2, 0)": [49, 49, 50, 50, 77, 77, 80, 80, 89, 89, 99, 99, 104, 104, 114, 114, 115, 115, 122, 122, 127, 127, 130, 130, 134, 134, 138, 138, 140, 140, 149, 149, 156, 156, 162, 162, 168, 168, 177, 177, 180, 180, 183, 183, 191, 191, 206, 206, 287, 287, 307, 307, 334, 334, 341, 341, 410, 410, 425, 425, 433, 433, 439, 439, 446, 446, 453, 453, 465, 465, 539, 539, 631, 631, 641, 641, 708, 708, 711, 711, 742, 742, 745, 745, 756, 756, 767, 767, 804, 804, 824, 824, 905, 905, 918, 918, 929, 929, 942, 942, 975, 975, 984, 984, 1020, 1020, 1067, 1067, 1613, 1613, 1630, 1630, 1648, 1648, 1658, 1658, 3349, 3349, 3353, 3353, 3355, 3355, 3364, 3364, 3435, 3435, 3445, 3445, 3516, 3516, 3518, 3518], "q = (1/2, 0, 1/2)": [58, 58, 73, 73, 85, 85, 95, 95, 99, 99, 102, 102, 107, 107, 110, 110, 116, 116, 117, 117, 122, 122, 127, 127, 131, 131, 141, 141, 145, 145, 149, 149, 153, 153, 160, 160, 169, 169, 176, 176, 178, 178, 188, 188, 193, 193, 201, 201, 289, 289, 303, 303, 331, 331, 347, 347, 410, 410, 427, 427, 430, 430, 437, 437, 448, 448, 450, 450, 471, 471, 529, 529, 629, 629, 633, 633, 710, 710, 720, 720, 742, 742, 753, 753, 759, 759, 770, 770, 813, 813, 826, 826, 907, 907, 917, 917, 925, 925, 945, 945, 980, 980, 984, 984, 1026, 1026, 1048, 1048, 1612, 1612, 1634, 1634, 1645, 1645, 1658, 1658, 3350, 3350, 3352, 3352, 3357, 3357, 3358, 3358, 3439, 3439, 3440, 3440, 3516, 3516, 3518, 3518], "q = (0, 0, 1/2)": [58, 58, 63, 63, 82, 82, 88, 88, 93, 93, 98, 98, 103, 103, 109, 109, 123, 123, 125, 125, 126, 126, 131, 131, 132, 132, 135, 135, 140, 140, 147, 147, 151, 151, 158, 158, 168, 168, 175, 175, 176, 176, 186, 186, 199, 199, 204, 204, 286, 286, 302, 302, 332, 332, 343, 343, 409, 409, 426, 426, 438, 438, 441, 441, 445, 445, 450, 450, 465, 465, 540, 540, 632, 632, 635, 635, 710, 710, 714, 714, 742, 742, 752, 752, 756, 756, 770, 770, 808, 808, 837, 837, 906, 906, 916, 916, 921, 921, 945, 945, 974, 974, 983, 983, 1029, 1029, 1041, 1041, 1613, 1613, 1633, 1633, 1646, 1646, 1658, 1658, 3350, 3350, 3352, 3352, 3357, 3357, 3361, 3361, 3439, 3439, 3441, 3441, 3516, 3516, 3517, 3517], "q = (1/2, 1/2, 1/2)": [60, 60, 62, 62, 83, 83, 88, 88, 97, 97, 100, 100, 105, 105, 108, 108, 112, 112, 117, 117, 123, 123, 127, 127, 139, 139, 143, 143, 149, 149, 153, 153, 156, 156, 162, 162, 166, 166, 176, 176, 180, 180, 185, 185, 192, 192, 200, 200, 290, 290, 303, 303, 332, 332, 346, 346, 410, 410, 426, 426, 431, 431, 437, 437, 448, 448, 448, 448, 471, 471, 529, 529, 629, 629, 634, 634, 710, 710, 719, 719, 746, 746, 749, 749, 762, 762, 767, 767, 818, 818, 820, 820, 909, 909, 918, 918, 920, 920, 944, 944, 979, 979, 983, 983, 1039, 1039, 1041, 1041, 1613, 1613, 1631, 1631, 1647, 1647, 1658, 1658, 3351, 3351, 3352, 3352, 3357, 3357, 3358, 3358, 3439, 3439, 3440, 3440, 3517, 3517, 3517, 3517], "q = (0, 1/2, 1/2)": [66, 66, 71, 71, 73, 73, 81, 81, 91, 91, 96, 96, 111, 111, 115, 115, 115, 115, 122, 122, 124, 124, 130, 130, 135, 135, 136, 136, 147, 147, 148, 148, 153, 153, 154, 154, 165, 165, 175, 175, 175, 175, 182, 182, 200, 200, 208, 208, 286, 286, 302, 302, 333, 333, 342, 342, 409, 409, 426, 426, 438, 438, 440, 440, 445, 445, 451, 451, 464, 464, 540, 540, 630, 630, 638, 638, 711, 711, 714, 714, 745, 745, 747, 747, 759, 759, 765, 765, 819, 819, 821, 821, 906, 906, 913, 913, 926, 926, 942, 942, 979, 979, 981, 981, 1030, 1030, 1046, 1046, 1613, 1613, 1632, 1632, 1647, 1647, 1659, 1659, 3351, 3351, 3352, 3352, 3358, 3358, 3360, 3360, 3439, 3439, 3440, 3440, 3516, 3516, 3517, 3517]}, "dispersion_cm-1": {"(ζ, 0, 0)": {"ζ = 0": [0, 0, 0, 70, 70, 76, 80, 81, 97, 98, 100, 102, 104, 111, 111, 112, 114, 116, "…", 3444, 3516, 3516, 3517, 3518], "ζ = 1/4*": [35, 37, 45, 60, 77, 78, 80, 88, 90, 94, 99, 101, 104, 105, 110, "…", 3444, 3516, 3516, 3517, 3518], "ζ = 1/2": [49, 54, 62, 70, 71, 75, 78, 83, 87, 93, 99, 102, 102, 107, 108, "…", 3444, 3516, 3516, 3517, 3518]}, "(0, ζ, 0)": {"ζ = 0": [0, 0, 0, 70, 70, 77, 80, 81, 97, 97, 98, 100, 104, 111, 111, 112, 114, 116, "…", 3443, 3447, 3516, 3516, 3517, 3518], "ζ = 1/4*": [25, 26, 42, 66, 71, 75, 77, 81, 95, 96, 100, 101, 102, 107, 112, "…", 3444, 3447, 3516, 3516, 3518, 3518], "ζ = 1/2": [49, 49, 50, 50, 77, 77, 80, 80, 89, 89, 99, 99, 104, 104, 114, 114, 115, 115, 122, 122, 127, 127, 130, 130, 134, 134, 138, 138, 140, 140, "…", 3364, 3364, 3435, 3435, 3445, 3445, 3516, 3516, 3518, 3518]}, "(0, 0, ζ)": {"ζ = 0": [0, 0, 0, 70, 70, 76, 80, 81, 97, 98, 98, 100, 104, 111, 111, 112, 114, 116, "…", 3443, 3444, 3516, 3516, 3516, 3518], "ζ = 1/4*": [31, 34, 56, 73, 74, 79, 81, 87, 92, 95, 97, 99, 103, 106, 109, "…", 3442, 3443, 3516, 3516, 3517, 3518], "ζ = 1/2": [58, 58, 63, 63, 82, 82, 88, 88, 93, 93, 98, 98, 103, 103, 109, 109, 123, 123, 125, 125, 126, 126, 131, 131, 132, 132, 135, 135, 140, 140, "…", 3361, 3361, 3439, 3439, 3441, 3441, 3516, 3516, 3517, 3517]}}, "density_of_states": {"bin_width_cm-1": 200, "percent_of_modes": [35, 7, 12, 12, 12, 3, 0, 0, 6, 0, 0, 0, 0, 0, 0, 0, 6, 6]}, "mean_frequency_cm-1": 864, "mean_frequency_by_element_cm-1": {"K": 127, "Si": 549, "O": 408, "N": 554, "H": 1693}, "debye_temperature_of_the_mean_frequency_K": 1657, "widest_gap_cm-1": 1687, "branch_groups": [{"branches": 48, "range_cm-1": [0, 222], "kinetic_energy_percent": {"K": 50, "O": 22, "N": 18}}, {"branches": 4, "range_cm-1": [281, 312], "kinetic_energy_percent": {"N": 48, "O": 32, "H": 17}}, {"branches": 4, "range_cm-1": [331, 348], "kinetic_energy_percent": {"N": 47, "O": 35, "H": 16}}, {"branches": 14, "range_cm-1": [407, 477], "kinetic_energy_percent": {"O": 35, "N": 27, "H": 21, "Si": 17}}, {"branches": 2, "range_cm-1": [522, 548], "kinetic_energy_percent": {"H": 77, "N": 16}}, {"branches": 4, "range_cm-1": [626, 646], "kinetic_energy_percent": {"H": 90}}, {"branches": 4, "range_cm-1": [707, 720], "kinetic_energy_percent": {"N": 61, "H": 14, "Si": 13, "O": 12}}, {"branches": 12, "range_cm-1": [739, 844], "kinetic_energy_percent": {"H": 58, "N": 22, "Si": 15}}, {"branches": 8, "range_cm-1": [899, 951], "kinetic_energy_percent": {"H": 43, "O": 37, "Si": 16}}, {"branches": 4, "range_cm-1": [972, 988], "kinetic_energy_percent": {"H": 64, "O": 16, "Si": 15}}, {"branches": 4, "range_cm-1": [1020, 1079], "kinetic_energy_percent": {"H": 36, "Si": 35, "O": 26}}, {"branches": 2, "range_cm-1": [1610, 1616], "kinetic_energy_percent": {"H": 91}}, {"branches": 6, "range_cm-1": [1627, 1662], "kinetic_energy_percent": {"H": 92}}, {"branches": 8, "range_cm-1": [3349, 3366], "kinetic_energy_percent": {"H": 95}}, {"branches": 4, "range_cm-1": [3435, 3447], "kinetic_energy_percent": {"H": 91}}, {"branches": 4, "range_cm-1": [3516, 3518], "kinetic_energy_percent": {"H": 93}}], "zero_point_energy_meV_per_atom": 160.6, "vibrational_free_energy_meV_per_atom": {"50 K": 160, "100 K": 159, "200 K": 150, "298 K": 135, "600 K": 63, "1000 K": -77}, "vibrational_entropy_J_per_K_mol_atoms": {"50 K": 1.6, "100 K": 5.3, "200 K": 11.7, "298 K": 16.8, "600 K": 28.3, "1000 K": 38.5}, "isochoric_heat_capacity_J_per_K_mol_atoms": {"50 K": 3.4, "100 K": 7.3, "200 K": 11.4, "298 K": 14.2, "600 K": 18.6, "1000 K": 21.0}, "isochoric_specific_heat_at_298_K_J_per_g_K": 0.917, "mean_on_site_force_constant_N_per_m": {"K": 44, "Si": 703, "O": 248, "N": 640, "H": 258}, "rms_displacement_along_one_axis_at_298_K_Å": {"K": 0.135, "Si": 0.103, "O": 0.134, "N": 0.131, "H": 0.187}, "rms_displacement_along_one_axis_at_0_K_Å": {"K": 0.062, "Si": 0.049, "O": 0.07, "N": 0.07, "H": 0.14}, "rms_displacement_by_axis_at_298_K_Å": {"K": {"a": 0.147, "b": 0.133, "c": 0.125}, "Si": {"a": 0.111, "b": 0.1, "c": 0.098}, "O": {"a": 0.144, "b": 0.123, "c": 0.133}, "N": {"a": 0.135, "b": 0.135, "c": 0.123}, "H": {"a": 0.192, "b": 0.198, "c": 0.171}}}, "ground_state": {"method": "r²SCAN", "program": "dft", "energy_above_hull_meV_per_atom": 0, "magnetic_order": "none"}, "notes_on_the_results": {"notes": ["The optical frequencies at Γ are without the shift of the longitudinal modes, which takes none above the highest.", "The zone's boundary is listed only where a wave doubles the cell. The softest mode there has 42% of its kinetic energy on K, 24% on N, 17% on O and 12% on Si. H moves furthest."]}, "run_times": {"this_property": ["r²SCAN single point, 300 runs: from 9 s (44 atoms, 32 k-points) to 35 s (88 atoms, 16 k-points) on 16 vCPUs, summing to 1.7 h.", "r²SCAN DFPT permittivity and Born charges with their ground state (44 atoms, 24 k-points, further k-points of its own for the field's response): 28 s on 16 vCPUs (AMD EPYC).", "phonopy, phonon spectrum and thermal properties from given force constants (44 atoms): 13 s on 4 vCPUs (AMD EPYC).", "phonopy, phonon density of states from given force constants (44 atoms): 5 s on 4 vCPUs (AMD EPYC).", "phonopy, phonon dispersion from given force constants (44 atoms): 3 s on 4 vCPUs (AMD EPYC).", "Together these used 27 vCPU-hours."]}}